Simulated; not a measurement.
{"formula": "Mg14NiSn", "space_group": "P-6m2", "property": "Mössbauer parameters", "of": {"nucleus": "119Sn"}, "method": {"name": "r²SCAN", "program": "dft", "known_error": "In our tests its isomer shifts missed 27 measured ones by 0.12 mm/s on average, and its splittings were typically a quarter off, and too large for tin(II)."}, "notes": ["The parameters are for atoms at rest. Velocities are for the γ ray of 23.87 keV. The splitting has the sign of eQVzz, for the excited level's tabulated quadrupole moment Q of −132 mb (Stone, IAEA, INDC(NDS)-0833, 2021).", "The isomer shift is against CaSnO₃ or SnO₂, from the density at the nucleus by a straight line that is fitted to the measured shifts of 27 sites. How well it ranks similar crystals hasn't been tested.", "Spin–orbit coupling is left out, which can move the gradients at and beside Sn. In our tests it moved some heavy elements' by next to nothing, and Bi's in Bi₂Se₃ by over half."], "caution": "Some of these results are doubtful; see the notes after them.", "structure": {"cell": {"a": 6.249, "c": 10.006}, "sites": [["Mg", "2g", 0, 0, 0.252], ["Mg", "3j", 0.836, 0.164, 0], ["Mg", "3k", 0.8322, 0.1678, 0.5], ["Mg", "6n", 0.4955, 0.5045, 0.2359], ["Ni", "1c", "1/3", "2/3", 0], ["Sn", "1d", "1/3", "2/3", 0.5]], "relaxed_in": "r²SCAN", "starting_structure": "a calculated one from the Alexandria database"}, "values": {"sites": {"Sn": {"isomer_shift_mm_per_s": 2.21, "quadrupole_splitting_mm_per_s": -0.12}}}, "ground_state": {"method": "r²SCAN", "program": "dft", "energy_above_hull_meV_per_atom": 76, "magnetic_order": "none"}, "notes_on_the_results": {"notes": ["At Sn, a coarser mesh of k-points changes the quadrupole splitting by 0.04 mm/s.", "So its gradient, in 10²¹ V/m², isn't given as a value: Vzz = +1.44 along c and η = 0.", "By Löwdin's projections, Sn's valence shell holds 1.85 s and 4.20 p electrons, of which the p orbital along the axis of Vzz holds 1.42 electrons, and the two across it 1.39 each on average. These counts move charge from anions to cations, so they compare only between sites with like neighbours, and to about 0.03 electron. In our tests an imbalance of under 0.2 electron followed the gradient poorly. In a few test crystals an s electron was worth about +3.6 mm/s of shift, and a p electron −0.4."]}, "run_times": {"this_property": ["r²SCAN single point with electric field gradients (16 atoms, 700 k-points): 28 s on 16 vCPUs (Intel Xeon).", "r²SCAN single point with electric field gradients (16 atoms, 320 k-points): 1.7 min on 4 vCPUs (Intel Xeon).", "r²SCAN single point (16 atoms, 847 k-points): 18 s on 16 vCPUs (AMD EPYC).", "Together these used 19 vCPU-minutes."]}}